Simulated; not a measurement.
{"material": "amorphous SiO₂/largely crystalline HfO₂ with an oxide layer of 75% B and 25% Sm", "family": "dipole layers between amorphous silica and largely crystalline hafnia", "design": {"dopant": "Sm", "codopant": "B", "share": 75}, "added_cations_1e14_per_cm2": {"B": 5.44, "Sm": 1.81}, "method": "Learned potentials made this structure. NEP89 quenched the two films, and PET-MAD relaxed them, and then, with every mass set to 25 u, melted the middle of the stack at 5000 K, held it at 3200 K for 4.5 ps, cooled it to 1400 K in 9 ps and then to 100 K, and relaxed it. r²SCAN in our DFT code at 500 eV (PAW, Γ point, dipole correction) then relaxed it for up to 12 steps, towards 0.12 eV/Å. Atoms tagged 0 stayed where the potentials put them, and those tagged 2 moved as one body. The undoped stacks' and crystalline oxides' values were calculated beforehand in our DFT code, with the same PAW files. A threshold shift is the vacuum step of a blank, which is the same stack with a layer of HfO₂, less this stack's. The learned potential is poor for open 4f shells, so it melted Y in place of Sm, and only the DFT relaxation tells the two apart. There Sm is trivalent, with its 4f electrons held in the core, so their levels are left out of the gap.", "check_against_measurements": "This method missed its check: for six elements, differences between mean shifts were 0.32 V off, where 0.25 was allowed and predicting no change gives 0.44. That supports a large change's direction, and not its size. The other quantities are unchecked. No measured shift was compared for B. No measured shift was compared for Sm.", "limits": "There is no silicon channel, gate metal or fixed charge, and the layer was put at the interface by hand. The potentials have no explicit long-range electrostatics. PET-MAD's energies favour large dipoles more than r²SCAN's do, so it probably exaggerates differences between layers. The slab's free faces can set its gap. The melt's height is fixed by an assumed volume for each oxide, which the added thickness mostly repeats.", "note": "This is one small glass. Its step scatters from glass to glass by 0.6 to 1.2 V, depending on the layer, so only the mean of many is a prediction. A state's shares are as our DFT code divides it among the atoms, and another division would give other shares.", "caution": "Some of these results are doubtful; see the notes after them.", "zero_of_the_shifts": "The blank only adds HfO₂ to HfO₂, which should shift nothing, yet its vacuum step lies 0.26 ± 0.05 V from that of the stack with no layer, for an unknown cause. So the zero of these shifts is unsure by about that much, and those from the blank were mostly more negative than the measured ones. This layer's mean shift is negative from the blank and positive from the stack with no layer, so the calculation doesn't show which way it moves a threshold.", "threshold_shift_of_all_cells_V": {"mean": -0.208, "standard_error": 0.078, "cells": 127, "mean_from_the_stack_with_no_layer": 0.052}, "r2SCAN": {"vacuum_step_hafnia_less_silica_eV": -0.006, "slab_gap_eV": 3.854, "highest_filled_state_shares": {"O": 0.95, "Si": 0.0, "Hf": 0.03, "B": 0.02, "Sm": 0.01}, "lowest_empty_state_shares": {"O": 0.69, "Si": 0.31, "Hf": 0.0, "B": 0.0, "Sm": 0.0}, "threshold_shift_V": -0.97, "largest_force_left_eV_per_angstrom": 0.109, "dopants": {"B": {"effective_coordination_number": 2.92, "oxygen_bond_angstrom": 1.372, "share_of_its_oxygens_on_Si": 0.12, "share_of_its_oxygens_on_Hf": 0.71}, "Sm": {"effective_coordination_number": 5.61, "oxygen_bond_angstrom": 2.342, "share_of_its_oxygens_on_Si": 0.18, "share_of_its_oxygens_on_Hf": 0.55}}, "Si_O_Si_bridges": 47, "oxygens_on_one_Si": 2, "O_O_bonds": 0}, "structure_from_the_learned_potentials": {"cell_angstrom": [10.5, 10.5, 29.0], "elements": "O O O O O O Si O Si Si Si O O O O O Si Si Si O O O O O O Si Si Si O O O Si O O O O Si O O O O Si O O O O Si Si O O Si Si O O Si O O O O O Si Si Si Si O O O Si O O O Si O O Hf O O Hf O Hf O O O Hf O Hf O O O O Hf O Hf Hf Hf Hf O O O O O O Hf O O O Hf O Hf O O O O Hf O O Hf Hf O O O Hf O O Hf O Hf O O O Hf Hf O O O Hf Hf O O O O Hf O O O O O B O B B B O O O B O O Sm B O O O Sm", "tags": "10111001101101000101001001100010000101111001000010001111001111100101010121112212222122111221211121121122211112112222121221122112211122122111222111111111111111111111", "positions_angstrom": [[7.748, 2.645, 9.852], [5.072, 6.774, 6.573], [5.874, 5.835, 9.801], [7.956, 4.482, 11.766], [1.102, 8.207, 12.042], [7.881, 7.636, 6.236], [1.552, 8.604, 6.579], [5.925, 8.274, 11.096], [4.326, 5.357, 9.843], [4.148, 9.952, 6.411], [8.361, 0.257, 11.747], [3.762, 6.319, 11.04], [2.979, 3.093, 6.481], [3.624, 2.049, 12.427], [3.766, 5.393, 8.303], [9.77, 1.144, 8.668], [4.413, 2.364, 6.712], [5.906, 9.066, 12.528], [8.202, 1.289, 9.072], [4.168, 3.836, 10.415], [1.189, 4.68, 8.062], [5.832, 3.13, 6.404], [1.931, 0.126, 12.207], [2.469, 7.542, 7.443], [9.342, 5.638, 5.515], [0.934, 6.64, 11.708], [3.463, 0.53, 11.917], [9.357, 4.074, 5.962], [6.7, 7.83, 8.428], [0.802, 9.751, 7.442], [1.119, 6.462, 10.079], [0.252, 5.694, 8.923], [4.373, 0.968, 5.864], [9.897, 6.681, 7.923], [2.63, 5.498, 5.98], [8.067, 6.916, 10.554], [3.447, 0.871, 8.865], [8.448, 1.824, 12.168], [0.714, 9.832, 9.996], [6.038, 2.76, 11.935], [9.954, 6.139, 12.115], [7.42, 2.819, 6.684], [1.883, 1.278, 8.682], [4.259, 4.514, 12.94], [0.444, 3.66, 5.874], [4.423, 2.023, 8.3], [1.805, 4.212, 6.606], [0.62, 0.262, 8.682], [4.5, 10.014, 12.728], [3.784, 10.035, 8.004], [9.432, 7.019, 6.383], [6.34, 7.835, 6.85], [4.133, 7.02, 13.704], [9.643, 4.895, 9.809], [6.61, 7.273, 9.96], [1.946, 5.846, 12.686], [8.34, 2.939, 5.276], [7.462, 1.465, 7.617], [7.173, 10.088, 12.598], [3.842, 0.476, 10.369], [4.523, 3.3, 11.917], [8.871, 5.596, 11.052], [3.568, 5.967, 12.652], [3.541, 6.37, 7.028], [8.438, 3.956, 7.36], [7.947, 0.094, 10.155], [2.795, 9.296, 5.706], [7.554, 2.965, 11.43], [5.598, 9.187, 6.286], [9.782, 10.115, 12.122], [0.24, 7.899, 5.839], [0.747, 9.696, 11.595], [7.711, 3.054, 21.706], [3.426, 2.993, 18.037], [2.309, 10.174, 19.404], [4.71, 8.0, 15.884], [7.71, 10.055, 21.707], [3.872, 1.3, 22.203], [8.822, 3.051, 18.028], [1.207, 6.549, 23.298], [7.754, 1.302, 23.663], [10.239, 6.551, 21.904], [10.238, 3.051, 21.906], [7.613, 3.04, 19.643], [2.501, 4.8, 23.674], [1.207, 3.049, 23.299], [9.874, 9.259, 14.972], [0.79, 8.078, 19.579], [8.836, 1.296, 20.055], [7.754, 4.801, 23.662], [6.461, 3.048, 23.293], [0.859, 2.942, 17.879], [9.124, 4.8, 22.191], [2.149, 2.944, 19.659], [4.741, 4.686, 18.316], [4.873, 1.389, 17.598], [0.061, 1.299, 23.719], [8.417, 5.617, 17.054], [8.998, 8.601, 20.034], [5.314, 1.298, 23.724], [1.024, 4.822, 19.662], [6.048, 6.076, 14.942], [1.207, 10.048, 23.299], [0.06, 4.801, 23.72], [2.46, 6.553, 21.717], [6.042, 4.154, 19.592], [2.128, 6.517, 19.721], [3.525, 4.878, 20.029], [2.055, 3.028, 16.201], [10.237, 10.049, 21.908], [5.853, 0.4, 16.165], [3.539, 1.267, 19.952], [4.985, 10.049, 21.911], [6.461, 6.548, 23.292], [2.502, 1.303, 23.676], [5.314, 8.298, 23.724], [7.022, 4.688, 15.913], [9.124, 1.3, 22.191], [1.033, 10.374, 17.895], [2.459, 3.054, 21.716], [7.712, 6.553, 21.706], [4.722, 8.021, 17.948], [5.779, 3.479, 16.921], [2.502, 8.302, 23.673], [3.873, 8.299, 22.202], [8.616, 10.3, 17.956], [7.498, 10.113, 19.577], [5.314, 4.799, 23.724], [7.753, 8.301, 23.661], [6.152, 8.905, 18.906], [10.073, 1.201, 18.223], [9.979, 4.699, 18.285], [0.06, 8.298, 23.721], [4.985, 3.049, 21.911], [2.998, 6.444, 17.826], [6.461, 10.048, 23.293], [9.125, 8.299, 22.191], [0.318, 3.026, 15.223], [6.365, 1.325, 19.004], [0.987, 1.33, 19.881], [4.986, 6.548, 21.91], [3.872, 4.799, 22.203], [2.459, 10.055, 21.717], [3.451, 8.224, 19.787], [1.879, 9.357, 15.031], [7.986, 7.969, 16.687], [8.928, 4.627, 20.023], [2.253, 5.666, 16.882], [6.067, 8.344, 13.96], [9.502, 2.624, 15.458], [0.621, 9.321, 15.044], [9.945, 7.971, 19.303], [9.566, 7.043, 18.337], [0.927, 5.559, 17.01], [2.99, 4.826, 16.093], [5.264, 7.245, 14.656], [3.323, 1.558, 15.855], [8.409, 3.452, 15.171], [3.97, 9.989, 15.22], [8.566, 6.997, 17.317], [9.348, 1.385, 16.063], [3.806, 10.069, 17.79], [5.691, 6.295, 17.786], [7.971, 9.997, 15.915]]}, "structure_after_r2SCAN": {"cell_angstrom": [10.5, 10.5, 29.0], "elements": "O O O O O O Si O Si Si Si O O O O O Si Si Si O O O O O O Si Si Si O O O Si O O O O Si O O O O Si O O O O Si Si O O Si Si O O Si O O O O O Si Si Si Si O O O Si O O O Si O O Hf O O Hf O Hf O O O Hf O Hf O O O O Hf O Hf Hf Hf Hf O O O O O O Hf O O O Hf O Hf O O O O Hf O O Hf Hf O O O Hf O O Hf O Hf O O O Hf Hf O O O Hf Hf O O O O Hf O O O O O B O B B B O O O B O O Sm B O O O Sm", "tags": "10111001101101000101001001100010000101111001000010001111001111100101010121112212222122111221211121121122211112112222121221122112211122122111222111111111111111111111", "positions_angstrom": [[7.736, 2.63, 9.857], [5.072, 6.774, 6.573], [5.885, 5.787, 9.772], [7.937, 4.451, 11.744], [1.1, 8.166, 12.022], [7.881, 7.636, 6.236], [1.552, 8.604, 6.579], [5.889, 8.245, 11.016], [4.342, 5.303, 9.817], [4.148, 9.952, 6.411], [8.347, 0.2, 11.731], [3.712, 6.265, 10.955], [2.979, 3.093, 6.481], [3.602, 2.017, 12.379], [3.766, 5.393, 8.303], [9.77, 1.144, 8.668], [4.413, 2.364, 6.712], [5.869, 8.99, 12.466], [8.202, 1.289, 9.072], [4.191, 3.776, 10.365], [1.189, 4.68, 8.062], [5.832, 3.13, 6.404], [1.961, 0.036, 12.286], [2.469, 7.542, 7.443], [9.342, 5.638, 5.515], [0.886, 6.61, 11.684], [3.469, 0.492, 11.9], [9.357, 4.074, 5.962], [6.7, 7.83, 8.428], [0.802, 9.751, 7.442], [1.089, 6.489, 10.055], [0.252, 5.694, 8.923], [4.373, 0.968, 5.864], [9.897, 6.681, 7.923], [2.63, 5.498, 5.98], [8.057, 6.884, 10.522], [3.447, 0.871, 8.865], [8.432, 1.763, 12.147], [0.76, 9.852, 10.007], [6.025, 2.719, 11.934], [9.91, 6.128, 12.096], [7.42, 2.819, 6.684], [1.883, 1.278, 8.682], [4.223, 4.487, 12.866], [0.444, 3.66, 5.874], [4.423, 2.023, 8.3], [1.805, 4.212, 6.606], [0.62, 0.262, 8.682], [4.492, 9.942, 12.638], [3.784, 10.035, 8.004], [9.432, 7.019, 6.383], [6.34, 7.835, 6.85], [3.981, 7.073, 13.5], [9.648, 4.874, 9.795], [6.602, 7.232, 9.936], [1.877, 5.723, 12.584], [8.34, 2.939, 5.276], [7.462, 1.465, 7.617], [7.16, 10.002, 12.574], [3.82, 0.445, 10.352], [4.513, 3.257, 11.879], [8.85, 5.564, 11.032], [3.486, 5.905, 12.552], [3.541, 6.37, 7.028], [8.438, 3.956, 7.36], [7.942, 0.071, 10.132], [2.795, 9.296, 5.706], [7.546, 2.926, 11.446], [5.598, 9.187, 6.286], [9.781, 10.076, 12.092], [0.24, 7.899, 5.839], [0.754, 9.662, 11.601], [7.111, 2.805, 21.277], [2.823, 2.778, 17.609], [1.705, 9.902, 18.991], [4.496, 7.868, 15.664], [7.11, 9.806, 21.278], [3.272, 1.052, 21.774], [8.2, 2.812, 17.535], [0.607, 6.301, 22.87], [7.154, 1.054, 23.234], [9.639, 6.303, 21.476], [9.638, 2.802, 21.478], [7.043, 2.776, 19.207], [1.901, 4.551, 23.246], [0.607, 2.801, 22.87], [9.328, 8.745, 14.665], [0.236, 7.858, 19.183], [8.289, 1.068, 19.622], [7.154, 4.553, 23.233], [5.861, 2.8, 22.864], [0.261, 2.682, 17.459], [8.524, 4.552, 21.762], [1.558, 2.693, 19.233], [4.172, 4.451, 17.893], [4.284, 1.156, 17.308], [-0.539, 1.051, 23.29], [7.893, 5.35, 16.651], [8.429, 8.331, 19.592], [4.714, 1.05, 23.295], [0.442, 4.576, 19.242], [5.745, 5.902, 14.732], [0.607, 9.8, 22.87], [-0.54, 4.552, 23.292], [1.86, 6.305, 21.288], [5.394, 3.763, 19.162], [1.551, 6.259, 19.302], [2.939, 4.642, 19.593], [1.492, 2.882, 15.803], [9.637, 9.801, 21.479], [5.213, 0.226, 15.838], [2.969, 1.024, 19.487], [4.385, 9.801, 21.482], [5.861, 6.3, 22.863], [1.902, 1.054, 23.247], [4.714, 8.05, 23.295], [6.572, 4.33, 15.534], [8.524, 1.052, 21.762], [0.44, 10.073, 17.474], [1.859, 2.806, 21.287], [7.112, 6.305, 21.277], [4.211, 7.786, 17.696], [5.219, 3.246, 16.504], [1.902, 8.054, 23.244], [3.273, 8.051, 21.773], [8.049, 10.076, 17.53], [6.976, 9.878, 19.172], [4.714, 4.551, 23.295], [7.153, 8.053, 23.232], [5.534, 8.713, 18.703], [9.514, 0.931, 17.774], [9.418, 4.419, 17.86], [-0.54, 8.05, 23.292], [4.385, 2.801, 21.482], [2.426, 6.256, 17.397], [5.861, 9.8, 22.864], [8.525, 8.051, 21.762], [-0.195, 2.781, 14.751], [5.815, 1.057, 18.61], [0.417, 1.067, 19.443], [4.386, 6.3, 21.481], [3.272, 4.551, 21.774], [1.859, 9.807, 21.288], [2.866, 7.971, 19.429], [1.304, 8.528, 14.997], [7.36, 7.708, 16.477], [8.346, 4.353, 19.576], [1.762, 5.439, 16.445], [6.043, 8.184, 13.839], [9.014, 2.33, 14.979], [0.051, 8.65, 14.897], [9.402, 7.71, 18.895], [9.075, 6.749, 17.94], [0.442, 5.186, 16.545], [2.561, 4.644, 15.659], [5.081, 7.143, 14.522], [2.631, 1.333, 15.456], [7.905, 3.14, 14.668], [3.249, 9.705, 14.98], [8.01, 6.718, 16.985], [8.865, 1.103, 15.593], [3.203, 9.808, 17.407], [5.154, 6.084, 17.632], [7.345, 9.697, 15.457]]}, "notes_on_the_results": {"known_limit": "Where our DFT code holds a lanthanide's 4f shell in the core, it uses pslibrary's PAW files with an added f projector. That projector was set by agreement with VASP, so a repeat in VASP isn't wholly independent. "}, "run_times": ["melt and quench of 2 cells with the learned potential PET-MAD, 64 runs (164 atoms): 2,184 to 7,458 s each on 4 vCPUs (AMD EPYC, Intel Xeon).", "r²SCAN relaxation in our DFT code, 128 runs (164 atoms): 127 to 865 s each on 16 vCPUs (AMD EPYC, Intel Xeon).", "HSE06 single point in our DFT code, 4 runs (164 atoms): 640 to 742 s each on 16 vCPUs (AMD EPYC, Intel Xeon)."]}